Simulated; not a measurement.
{"formula": "AlAm3O5", "space_group": "I4/mcm", "property": "Bader charges", "method": {"name": "r²SCAN, with Bader's analysis of the density", "program": "our DFT code", "known_error": "In our tests on over 100 crystals, our DFT code's and VASP's mean charges of an element differed by 0.01 e in the median, and by about 0.3 e at most, in perchlorates, where our DFT code's match a calculation with all the electrons."}, "notes": ["Sites are numbered by element in the order of the structure's list, and are given only where an element's atoms differ by 0.05 e or more.", "A Bader charge is not an oxidation state: in a salt it's usually smaller, and in an alloy it also counts how the atoms share the space.", "Our own script averages the atoms' charges, and gives any maximum of the density on a bond between two like atoms of a non-metal or metalloid to those atoms.", "Electrons between the atoms, as in an electride, count as an atom's unless the density has a maximum there.", "The values leave out spin–orbit coupling.", "The remaining notes are on the crystal's structure and ground state.", "Nearly all the compounds of Am from which the hull is built are copies of like elements' compounds, so a missing competing phase is likelier than usual.", "A partly filled 5f shell has several states in r²SCAN, and a calculation can end in one that is up to 0.1 eV per atom above the lowest, with another gap and another ranking of the magnetic orders. In our tests, r²SCAN's volumes for metals with moments on americium ran from 4 to 15% too large. In our tests against measurement, r²SCAN bound trivalent americium too weakly, by about 0.8 eV for each Am atom, and tetravalent by 0.4. So it can make americium divalent where it really isn't.", "The ground state's moments on americium are the spins alone, without the orbital moments that spin–orbit coupling brings. In trivalent americium, the usual kind, the orbital moment cancels the spin, so americium may really have no moment.", "DFT can miss strong correlation in the 5f bands of americium, so the real states at the Fermi level may be quite different.", "Without a U, r²SCAN can turn an insulating oxide or halide with moments into a metal.", "r²SCAN can give a metal moments that are too large, or that the real one lacks, and can choose the wrong order."], "caution": "The crystal's structure or ground state is in some doubt; see the notes after the results.", "structure": {"cell": {"a": 6.689, "c": 11.157}, "sites": [["Al", "4b", 0, 0.5, 0.25], ["Am", "4a", 0, 0, 0.25], ["Am", "8h", 0.1776, 0.6776, 0], ["O", "4c", 0, 0, 0], ["O", "16l", 0.1442, 0.6442, 0.3492]], "relaxed_in": "r²SCAN", "starting_structure": "a guess, made by putting other elements into another crystal's structure, with its cell estimated from like compounds, by learned potentials and a fit to DFT's volumes"}, "values": {"mean_charges_e": {"Al": 2.53, "Am": 1.68, "O": -1.51}, "charges_of_unlike_sites_e": {"Am1": 1.63, "Am2": 1.7, "O1": -1.37, "O2": -1.55}, "mean_basin_volumes_Å3": {"Al": 3.4, "Am": 18.5, "O": 13.2}}, "ground_state": {"method": "r²SCAN", "program": "our DFT code", "energy_above_hull_meV_per_atom": 53, "magnetic_order": "ferromagnetic"}, "notes_on_the_results": {"notes": ["The remaining notes are on the crystal's structure and ground state.", "Spin–orbit coupling takes the ground state's density of states at the Fermi level from 0.64 to 0.83 per eV per atom. So large a change may come from a sharp peak, and is then unreliable."]}, "run_times": {"this_property": ["Our DFT code, r²SCAN single point with Bader charges (18 atoms, 432 k-points, spin-polarised): 71 s on 16 vCPUs (Intel Xeon)."]}}